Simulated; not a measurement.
{"formula": "BaYAgTe2Se", "space_group": "C2/m", "property": "band gap", "method": {"name": "HSE06, without phonons or spin–orbit coupling, but for the values that name the coupling", "program": "dft", "known_error": "In our tests on 80 compounds of Cu or Ag, HSE06 missed the measured gap by 0.35 eV on average, and was usually too narrow."}, "notes": ["The change that spin–orbit coupling makes to the gap is from HSE06 made self-consistent with it.", "Coordinates of k are in the reciprocal axes of the conventional cell."], "values": {"band_gap_eV": 1.37, "gap_type": "indirect", "valence_top_at": "Γ", "conduction_bottom_at": "zone-boundary point k = (1, 0, 0)", "least_direct_gap_eV": 1.57, "least_direct_gap_at": "zone-boundary point k = (1, 0, 0)", "band_gap_with_spin_orbit_eV": 1.17, "least_direct_gap_with_spin_orbit_eV": 1.42}, "structure": {"cell": {"a": 14.699, "b": 4.381, "c": 11.393, "beta": 94.04}, "sites": [["Ag", "4i", 0.4698, 0, 0.2499], ["Ba", "4i", 0.2372, 0, 0.7884], ["Y", "2a", 0, 0, 0], ["Y", "2c", 0, 0, 0.5], ["Te", "4i", 0.0862, 0, 0.2557], ["Te", "4i", 0.3571, 0, 0.4322], ["Se", "4i", 0.3723, 0, 0.0425]], "relaxed_in": "r²SCAN+rVV10", "starting_structure": "a calculated one from the Open Quantum Materials Database"}, "ground_state": {"method": "r²SCAN+rVV10", "program": "dft", "energy_above_hull_meV_per_atom": 30, "band_gap_eV": 0.99, "band_gap_with_spin_orbit_eV": 0.82, "magnetic_order": "none"}, "run_times": {"this_property": ["HSE06 single point (12 atoms, 48 k-points): 25 s on 32 vCPUs (AMD EPYC).", "HSE06 single point with band energies (12 atoms, 15 k-points, bands at 1 k-point): 16 s on 16 vCPUs (AMD EPYC).", "HSE06+SOC single point with band energies (12 atoms, 15 k-points, bands at 1 k-point): 51 s on 32 vCPUs (AMD EPYC).", "Together these used 45 vCPU-minutes."]}}